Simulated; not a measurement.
{"formula": "BaAgCu2Cl6", "space_group": "P-1", "property": "relaxed structure and formation energy", "method": {"name": "r²SCAN+rVV10", "program": "dft", "known_error": "On compounds with a large volume per atom in our tests, it missed measured formation enthalpies by 0.06 eV per atom and volumes by 1.7% on average. Its competing phases and elements may have used any of our builds. Put on one zero, their energies agreed within 0.13 meV per atom in nine of ten, but about one magnetic run in fifty ended in another state."}, "notes": ["A learned potential took the relaxation's first steps, and DFT finished it. No distortion of lower symmetry was looked for, except any that an order of spins or orbitals brings, so the crystal may be unstable against one.", "The hull is built from a list of measured and predicted phases of these elements, in the same method. Most of those were relaxed by a learned potential and then loosely by DFT, which in a few left the potential's cell as it was.", "In our tests the cohesive energies of 22 transition metals missed by 0.4 eV per atom on average, and a compound carries its elements' errors in proportion.", "The states at the Fermi level are averaged over about 0.1 eV.", "A label such as Cu1 counts that element's sites, in the structure's order.", "The formation energy is relative to fcc Ag, bcc Ba, fcc Cu and Cl₂ molecules.", "Our list of phases has no other structure of this formula, so none was compared.", "r²SCAN binds monovalent Cu in halides too weakly against divalent Cu and the metal, by 0.3 to 0.5 eV for each Cu atom in our tests against measurement. So it makes the real CuCl, CuBr and CuI unstable, and halides with less Cu too stable.", "Without a U, r²SCAN+rVV10 can turn an insulating oxide or halide with moments into a metal.", "r²SCAN+rVV10 can give a metal moments that are too large, or that the real one lacks, and can choose the wrong order."], "caution": "Some of these results are doubtful; see the notes after them.", "values": {"formation_energy_eV_per_atom": -1.368, "energy_above_hull_meV_per_atom": 50, "cohesive_energy_eV_per_atom": 3.52, "band_gap_eV": 0.0, "states_at_fermi_level_per_eV_per_atom": 0.4, "unenhanced_sommerfeld_coefficient_mJ_per_K2_per_mol_of_atoms": 0.95, "density_g_per_cm3": 4.01, "volume_Å3_per_atom": 24.21, "magnetic_order": "ferromagnetic", "kind_of_order_is_decided_in_this_method": false, "net_moment_μB_per_formula_unit": 1.0, "dimensions_of_bonding": 3, "is_polar": false, "nearest_neighbours_Å": {"Cu–Cl": 2.29, "Ag–Cl": 2.64, "Ba–Cl": 3.09}, "neighbours": {"Ag": "6 Cl at 2.64 to 3.06 Å [distorted AgCl₆ trigonal prism]", "Ba": "8 Cl at 3.09 to 3.21 Å", "Cu1": "4 Cl at 2.29 to 2.36 Å [CuCl₄, with angles of 92 to 153°]", "Cu2": "5 Cl at 2.32 to 2.42 Å [CuCl₅ trigonal bipyramid]", "Cl1 and Cl6": "1 Cu at 2.32 to 2.42 Å, 1 Ag at 2.72 to 2.80 Å and 2 Ba at 3.09 to 3.18 Å", "Cl2 and Cl4": "2 Cu at 2.31 to 2.36 Å (88 to 101° apart), 1 Ag at 2.66 to 2.75 Å and 1 Ba at 3.12 to 3.21 Å", "Cl3": "1 Cu at 2.29 Å, 2 Ag at 2.64 and 3.06 Å and 1 Ba at 3.13 Å", "Cl5": "2 Cu at 2.37 and 2.40 Å (95° apart) and 1 Ba at 3.16 Å"}, "shortest_distances_of_other_pairs_Å": {"Cu–Cu": 3.24, "Ag–Cu": 3.78, "Ba–Cu": 3.91}, "lowest_mixture_of_other_formulas": [{"formula": "Cu3Cl4", "space_group": "I-42m", "share_of_atoms": 0.35, "formation_energy_eV_per_atom": -0.725, "structure_is_from": "OQMD"}, {"formula": "BaCl2", "space_group": "Pnma", "share_of_atoms": 0.3, "formation_energy_eV_per_atom": -3.03, "structure_is_from": "the Materials Project"}, {"formula": "AgCl", "space_group": "Fm-3m", "share_of_atoms": 0.2, "formation_energy_eV_per_atom": -0.673, "structure_is_from": "the Materials Project"}, {"formula": "CuCl2", "space_group": "C2/m", "share_of_atoms": 0.15, "formation_energy_eV_per_atom": -0.804, "structure_is_from": "the Materials Project"}], "energy_above_that_mixture_meV_per_atom": 50}, "structure": {"cell": {"a": 6.688, "b": 8.082, "c": 9.128, "alpha": 99.92, "beta": 94.5, "gamma": 90.97}, "sites": [["Ag", "2i", 0.1417, 0.3368, 0.3347], ["Ba", "2i", 0.2543, 0.3173, 0.8392], ["Cu", "2i", 0.2836, 0.9073, 0.5011], ["Cu", "2i", 0.333, 0.8516, 0.8886], ["Cl", "2i", 0.0803, 0.6753, 0.9398], ["Cl", "2i", 0.1028, 0.9483, 0.7151], ["Cl", "2i", 0.1051, 0.6655, 0.3976], ["Cl", "2i", 0.3849, 0.1839, 0.5098], ["Cl", "2i", 0.4141, 0.9546, 0.149], ["Cl", "2i", 0.4543, 0.3859, 0.1727]], "relaxed_in": "r²SCAN+rVV10", "before_relaxation": {"source": "a calculated one from the Alexandria database", "space_group": "R-3", "cell": {"a": 6.914, "c": 20.857}, "sites": [["Ag", "3a", 0, 0, 0], ["Ba", "3b", 0, 0, 0.5], ["Cu", "6c", 0, 0, 0.257], ["Cl", "18f", 0.0003, 0.3624, 0.5888]]}}, "notes_on_the_results": {"notes": ["The crystal's relaxation began in space group R-3 with 10 atoms in the primitive cell, and didn't keep that symmetry.", "Through its 6 Cl, Ag shares edges with 1 Ag, 3 Ba and 2 Cu, and corners with 2 Ba and 4 Cu. Through its 8 Cl, Ba shares edges with 3 Ag, 2 Ba and 4 Cu, and corners with 2 Ag and 3 Cu. Through its 4 Cl, Cu1 shares edges with 1 Ag, 1 Ba and 1 Cu, and corners with 3 Ag, 2 Ba and 1 Cu (Cu–Cl–Cu 101°). Through its 5 Cl, Cu2 shares edges with 1 Ag, 3 Ba and 1 Cu, and corners with 1 Ag, 1 Ba and 1 Cu (Cu–Cl–Cu 101°).", "The magnetic order is undecided, since no other order was obtained on this structure."]}, "run_times": {"relaxation_and_ground_state": ["The learned potential PET-MAD, first guess at the structure, which DFT may not use (10 atoms): 10 s on 4 vCPUs (AMD EPYC).", "r²SCAN+rVV10 single point, 3 runs (10 atoms, spin-polarised): from 59 s (98 k-points, light settings) to 1.8 min (81 k-points, light settings) on 4 vCPUs (Intel Xeon), summing to 3.9 min.", "r²SCAN+rVV10 single point, 2 runs (20 atoms, 49 k-points, spin-polarised, light settings): 18 to 28 s each on 16 vCPUs (Intel Xeon).", "r²SCAN+rVV10 relaxation, 7 runs (spin-polarised): from 42 s (10 atoms, 196 k-points, 8 steps) to 17 min (20 atoms, 72 k-points, 17 steps) on 16 vCPUs (Intel Xeon), summing to 25 min.", "r²SCAN+rVV10 single point, 6 runs (10 atoms, light settings): from 14 s (4×4×4 k-mesh, spin-polarised) to 34 s (81 k-points, spin-polarised) on 4 vCPUs (Intel Xeon), summing to 2.2 min.", "r²SCAN+rVV10 single point, 24 runs (spin-polarised): from 8 s (10 atoms, 108 k-points, light settings) to 3.6 min (20 atoms, 256 k-points) on 16 vCPUs (Intel Xeon), summing to 13 min.", "r²SCAN+rVV10 single point with band energies, 2 runs (20 atoms, 256 k-points, spin-polarised): 87 s (bands at 22 k-points) and 8.4 min (bands at 274 k-points) on 16 vCPUs (Intel Xeon).", "Together these used 13 vCPU-hours."]}}